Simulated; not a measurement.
{"property": "XPS core-level shifts at a defect", "host": "silicon", "formula": "Si", "space_group": "Fd-3m", "defect": "S on a site of Si next to S on a site of Si", "symbol": "S_Si–S_Si(0)", "charge": 0, "series": ["Core-level shifts of S in silicon", "Core-level shifts of the host's atoms around a guest on a site of Si next to S on a site of Si in silicon"], "method": "Every value is calculated by DFT, and not measured, in the plane-wave PAW program VASP 6.6.1. The cell has 216 sites, on a lattice from r²SCAN in our DFT code, with one mean-value k-point, a cutoff of 320 eV and the PAW files S_GW and Si_GW. The start is the lowest state of this charge in an earlier search of many sites, shapes and spins, in r²SCAN and HSE06. Its relaxation is in the meta-GGA r²SCAN, as a closed shell. That state's bonds, charges and core levels are used to choose at most three atoms, within 5.5 Å of the defect. On that structure, r²SCAN, the screened hybrid HSE06 and the GGA PBEsol give each one's binding energy as the difference of two total energies (ΔSCF), without and with a whole core hole. Its electron leaves the cell, the valence electrons relax, and the atoms and the other core electrons are held. The hole has no spin, and there is no spin–orbit coupling. Such an energy holds a constant of the PAW file, so only its shift is given, from a reference in the same supercell. Our own code aligns each cell with the perfect one by its far atoms' core levels, and takes out the potential of a charged defect's images, as Kumagai and Oba's point charges (Phys. Rev. B 89, 195205) in the crystal's calculated static permittivity. The warm-ups start from neutral atoms' density, which in a charged cell draws a harmless warning from VASP's mixer (BRMIX).", "definitions": "A positive shift is to a higher binding energy. It's that between two peaks of one sample, with one Fermi level, in the limit of few defects. A defect that moves the Fermi level also moves all the peaks together, which isn't counted. A charged defect's own potential is counted, with no screening by free carriers or by a nearby defect of the other sign. The initial-state part is from the Kohn–Sham core level in the ground state, and the screening part is the rest, which is negative where the electrons screen the hole better than at the reference. The final state is the one that an SCF with a closed shell reached, and there are no satellites, widths or intensities. Few atoms lie beside a dilute defect, so a shift doesn't show that its peak could be seen. A small v is a vacancy.", "lab_check": "This method missed its lab check, whose mark was a mean miss of 25%. On 36 shifts of a host's atom with one or two known bonds changed, r²SCAN's mean miss was 0.63 eV, or 56% of the measured shifts' mean size (59% in HSE06 and 52% in PBEsol). Of the 34 that were measured at 0.3 eV or more, it gave 33 the right sign and 1 almost no shift, but it gave the smaller shift of Si–H in silicon the wrong sign. All are lines of O, C, Si, Ge or As, so no metal's line was checked, and none was measured at a lone defect in a bulk crystal. They are of the same bond at a surface, at an interface or in a film, where its strain, screening and charge differ. Our shift was too large in 13 of the 14 where our defect was charged (mostly O–H), and too small in 15 of the 22 where it was neutral. On 6 shifts between two forms of a guest, mostly in heavily doped or implanted samples, r²SCAN's mean miss was 2.55 eV (89%), with every sign right. Most of that miss is from two shifts in SiO₂ between forms of opposite charge, which it made about 2.5 times too large.", "known_error": "In our tests in r²SCAN, a cell about twice as large moved 35 shifts at 16 charged defects by a mean 0.02 eV (1.5% of their mean size) and at most 0.08, and 12 shifts at 6 neutral ones by a mean 0.04 eV (6%) and at most 0.15, at a deep defect in silicon. A cutoff of 600 eV with harder PAW files for the light elements moved 20 shifts by a mean 0.01 eV (0.7%). Like atoms' core levels in the perfect cells differ by up to 0.04 eV, and mostly by under 0.01, so a shift of under 0.1 eV means little. Searching 61 defects again, with three times the random moves, found a lower state at 7 of their 183 stable charges (4%).", "notes": ["With one k-point, atoms that should be alike beside a deep defect in silicon can differ in their places and shifts, and the most shifted of them is the one given. ", "In our tests on a few gas molecules, the frozen core of this PAW file for S made S 2p shifts about 6% larger than all-electron ΔSCF's in PySCF.", "In our tests on a few gas molecules, the frozen core of this PAW file for Si made Si 2p shifts about 10% larger than all-electron ΔSCF's in PySCF with bonds to F or Cl, and about 20% with bonds to O."], "lines": [{"line": "S 2p", "atom": "S1", "which": "the defect's own S", "neighbours_in_r²SCAN": "3 Si at 2.30 to 2.31 Å", "against": "the line of S_Si(0) in the same crystal", "note": "With the hole in the reference the far atoms feel only part of the charge that they do of a hole in the perfect crystal (66% in r²SCAN, 72% in HSE06 and 73% in PBEsol). So some charge may have fallen towards that hole, or another final state may lie close by, and this shift is less sure.", "shift_eV": {"r²SCAN": -0.47, "HSE06": -0.48, "PBEsol": -0.43}, "agreement_between_methods": "The three methods agree on the sign. They span 0.05 eV, or 11% of their mean size.", "parts_in_r²SCAN_eV": {"initial_state": -0.67, "screening": 0.2}, "alignment_and_images_included_in_r²SCAN_eV": 0.0, "reference_sites_in_r²SCAN": [{"neighbours": "4 Si at 2.39 to 2.49 Å"}]}, {"line": "Si 2p", "atom": "Si4", "which": "the Si whose bonds the defect changes most, or one of several such, which is on or near a site of its own, 2.3 Å from the nearest part of the defect", "neighbours_in_r²SCAN": "1 S at 2.30 Å and 3 Si at 2.33 to 2.35 Å", "against": "the line of Si in the perfect crystal", "note": "With the hole the far atoms feel only part of the charge that they do of a hole in the perfect crystal (56% in r²SCAN, 50% in HSE06 and 64% in PBEsol). So some charge may have fallen towards that hole, or another final state may lie close by, and this shift is less sure.", "shift_eV": {"r²SCAN": 0.35, "HSE06": 0.34, "PBEsol": 0.37}, "agreement_between_methods": "The three methods agree on the sign. They span 0.03 eV, or 8% of their mean size.", "parts_in_r²SCAN_eV": {"initial_state": 0.7, "screening": -0.35}, "alignment_and_images_included_in_r²SCAN_eV": 0.02, "reference_sites_in_r²SCAN": [{"neighbours": "4 Si at 2.36 Å"}]}], "structure_in_r²SCAN": {"shape": "One S lies 0.41 Å from a 4-fold site of Si, with 3 Si at 2.30 to 2.31 Å. One S lies 0.41 Å from a 4-fold site of Si, with 3 Si at 2.30 to 2.31 Å. Those two atoms are 3.18 Å apart.", "largest_force_eV_per_Å": 0.02, "triplet_above_the_closed_shell_at_this_structure_and_k_point_eV": 0.27, "nearest_and_most_shifted_atoms": {"columns": "atom, x, y and z (Å from the defect's middle), and initial-state shift (eV; S 2p and Si 2p) from its own site in the perfect crystal, or for one of the defect's own atoms from its reference", "rows": ["S1 -0.918 -0.919 0.921 -0.67", "S2 0.918 0.919 -0.921 -0.67", "Si3 2.115 -0.646 -2.114 +0.70", "Si4 -2.116 0.646 2.114 +0.70", "Si5 -2.115 -2.112 -0.645 +0.70", "Si6 2.116 2.112 0.646 +0.70", "Si7 0.651 -2.117 2.117 +0.70", "Si8 -0.651 2.116 -2.118 +0.70", "Si9 0.714 3.452 -3.454 +0.01", "Si10 -0.715 -3.454 3.453 +0.01", "Si11 -3.455 -0.715 3.453 +0.01", "Si12 3.453 3.453 -0.715 +0.01", "Si13 3.455 0.714 -3.454 +0.01", "Si14 -3.453 -3.453 0.714 +0.01", "Si15 -0.672 2.004 3.375 +0.15", "Si16 0.672 -2.006 -3.374 +0.15", "Si17 0.673 3.374 2.005 +0.15", "Si18 -0.674 -3.376 -2.005 +0.15"]}, "references": {"S_Si(0)": "One S lies on a 4-fold site of Si, with 4 Si at 2.39 to 2.49 Å."}, "primitive_cell_Å": ["0.0000 2.7221 -2.7221", "-2.7221 -2.7221 0.0000", "0.0000 2.7221 2.7221"], "supercell_matrix": [[-3, -6, -3], [-3, 0, 3], [-3, 0, -3]], "nearest_image_Å": 16.3}, "run_times": ["r²SCAN relaxation in VASP, with core levels and a triplet's single point, 2 runs (216 atoms): 613 to 751 s each on 16 vCPUs (AMD EPYC, Intel Xeon).", "r²SCAN relaxation of the perfect cell in VASP, with core levels and Bader charges (216 atoms): 466 s on 16 vCPUs (AMD EPYC).", "r²SCAN single point in VASP, and its Bader charges in critic2 (216 atoms): 447 s on 16 vCPUs (Intel Xeon).", "r²SCAN single points without a core hole and with each, in VASP, from a semilocal warm-up, 3 runs (216 atoms): 488 to 690 s each on 16 vCPUs (AMD EPYC, Intel Xeon).", "HSE06 single point without a core hole, in VASP, from a semilocal warm-up, 3 runs (216 atoms): 812 to 1,251 s each on 16 vCPUs (AMD EPYC).", "HSE06 single point with a core hole, in VASP, from a semilocal warm-up, 4 runs (216 atoms): 796 to 1,586 s each on 16 vCPUs (AMD EPYC).", "PBEsol single points without a core hole and with each, in VASP, from a semilocal warm-up, 3 runs (216 atoms): 215 to 398 s each on 16 vCPUs (AMD EPYC, Intel Xeon).", "PBEsol single point without a core hole, in VASP, from a semilocal warm-up (216 atoms): 156 s on 16 vCPUs (AMD EPYC)."]}